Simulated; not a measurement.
{"formula": "ZnS", "space_group": "P3m1", "property": "orbital make-up of the electronic states", "method": {"name": "r²SCAN, with Löwdin's projections of the states", "program": "our DFT code", "known_error": "In our tests on 61 crystals, our DFT code and VASP agreed within 0.05 eV on a centre and 1 point on a share nine times in ten, but another choice of orbitals often changes a share by 10 to 60% of itself, and typically moves a centre by 0.1 eV, or by 0.3 for an early metal's d and 0.7 for a metal's p."}, "notes": ["Our DFT code projects the states on free atoms' orbitals, made orthogonal by Löwdin's method, and our own script averages over energy, so counts and shares are approximate.", "A shell's centre is the mean energy of the middle 80% of its filled states, over all its element's atoms, and its marks are the means around their 10% and 90% points. Its count includes its share of the bonds, so a formally empty shell has one too.", "In our tests against measurement (in arXiv:1505.05245 and arXiv:2007.11150), r²SCAN put the d states of Zn and Cd 1.6 to 3.2 eV too high.", "Energies are from the valence-band top, and states are counted down to −17 eV. A shell may have gaps between its marks, so its centre is a mean and needn't be a level. Weight in a distant band can pull a mark far out, and the centre too.", "The shares of the highest filled and the lowest empty state are means over any states that are degenerate with them. Those within 0.3 eV can differ, since a flatter band nearby can outweigh that state.", "The remaining notes are on the crystal's structure and ground state.", "The gap in r²SCAN is typically 20 to 30% too narrow, by our tests."], "caution": "Some of these results are doubtful; see the notes after them.", "structure": {"cell": {"a": 3.811, "c": 74.721}, "sites": [["Zn", "1a", 0, 0, 0], ["Zn", "1a", 0, 0, 0.0834], ["Zn", "1a", 0, 0, 0.2083], ["Zn", "1a", 0, 0, 0.3333], ["Zn", "1a", 0, 0, 0.4167], ["Zn", "1a", 0, 0, 0.5417], ["Zn", "1a", 0, 0, 0.6667], ["Zn", "1a", 0, 0, 0.8333], ["Zn", "1b", "1/3", "2/3", 0.0417], ["Zn", "1b", "1/3", "2/3", 0.1667], ["Zn", "1b", "1/3", "2/3", 0.2916], ["Zn", "1b", "1/3", "2/3", 0.4584], ["Zn", "1b", "1/3", "2/3", 0.5833], ["Zn", "1b", "1/3", "2/3", 0.7083], ["Zn", "1b", "1/3", "2/3", 0.7917], ["Zn", "1b", "1/3", "2/3", 0.9167], ["Zn", "1c", "2/3", "1/3", 0.125], ["Zn", "1c", "2/3", "1/3", 0.25], ["Zn", "1c", "2/3", "1/3", 0.375], ["Zn", "1c", "2/3", "1/3", 0.5], ["Zn", "1c", "2/3", "1/3", 0.625], ["Zn", "1c", "2/3", "1/3", 0.75], ["Zn", "1c", "2/3", "1/3", 0.875], ["Zn", "1c", "2/3", "1/3", 0.9584], ["S", "1a", 0, 0, 0.0312], ["S", "1a", 0, 0, 0.1146], ["S", "1a", 0, 0, 0.2396], ["S", "1a", 0, 0, 0.3645], ["S", "1a", 0, 0, 0.448], ["S", "1a", 0, 0, 0.5729], ["S", "1a", 0, 0, 0.6979], ["S", "1a", 0, 0, 0.8646], ["S", "1b", "1/3", "2/3", 0.073], ["S", "1b", "1/3", "2/3", 0.1979], ["S", "1b", "1/3", "2/3", 0.3229], ["S", "1b", "1/3", "2/3", 0.4896], ["S", "1b", "1/3", "2/3", 0.6146], ["S", "1b", "1/3", "2/3", 0.7395], ["S", "1b", "1/3", "2/3", 0.8229], ["S", "1b", "1/3", "2/3", 0.9479], ["S", "1c", "2/3", "1/3", 0.1563], ["S", "1c", "2/3", "1/3", 0.2812], ["S", "1c", "2/3", "1/3", 0.4063], ["S", "1c", "2/3", "1/3", 0.5313], ["S", "1c", "2/3", "1/3", 0.6562], ["S", "1c", "2/3", "1/3", 0.7813], ["S", "1c", "2/3", "1/3", 0.9062], ["S", "1c", "2/3", "1/3", 0.9896]], "relaxed_in": "r²SCAN", "starting_structure": "a calculated one from the Materials Project"}, "values": {"filled_shells": {"Zn 3d": {"electrons_per_atom": 10.0, "centre_eV": -6.13, "lower_mark_eV": -6.5, "upper_mark_eV": -5.2}, "S 3p": {"electrons_per_atom": 5.2, "centre_eV": -2.62, "lower_mark_eV": -5.8, "upper_mark_eV": -0.8}}, "shares_within_0.3_eV_of_the_valence_band_top_percent": {"S 3p": 88, "Zn 3d": 10, "the rest": 2}, "shares_within_0.3_eV_of_the_conduction_band_bottom_percent": {"S 3p": 5, "the rest": 95}, "shares_of_the_highest_filled_state_percent": {"S 3p": 89, "Zn 3d": 10, "the rest": 1}, "shares_of_the_lowest_empty_state_percent": {"the rest": 100}}, "ground_state": {"method": "r²SCAN", "program": "our DFT code", "energy_above_hull_meV_per_atom": 0, "magnetic_order": "none"}, "notes_on_the_results": {"notes": ["The rest of the states lies in shells that aren't named, such as most elements' outer s, or in no orbital, as between the atoms. At the conduction-band bottom it is so large that the named shells are a poor description. Most metals' empty p shells aren't projected on, so their neighbours' counts and shares take in part of that weight."]}, "run_times": {"this_property": ["Our DFT code, r²SCAN single point with density of states (48 atoms, 192 k-points, 867-point k-mesh for the density of states): 8.8 min on 16 vCPUs (AMD EPYC)."]}}